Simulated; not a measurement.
{"formula": "TiCoIrSn", "space_group": "F-43m", "property": "relaxed structure and formation energy", "method": {"name": "r²SCAN", "program": "dft", "known_error": "On alloys and other crystals with few anions or none in our tests, it missed measured formation enthalpies by 0.05 eV per atom and volumes by 1.5% on average. Its competing phases and elements may have used any of our builds. Put on one zero, their energies agreed within 0.13 meV per atom in nine of ten, but about one magnetic run in fifty ended in another state."}, "notes": ["A learned potential took the relaxation's first steps, and DFT finished it. No distortion of lower symmetry was looked for, except any that an order of spins or orbitals brings, so the crystal may be unstable against one.", "The values with spin–orbit coupling rest on a further run, with no atom moved and the spins started along c. All the others leave it out.", "The hull is built from a list of measured and predicted phases of these elements, in the same method. Most of those were relaxed by a learned potential and then loosely by DFT, which in a few left the potential's cell as it was.", "In our tests the cohesive energies of 22 transition metals missed by 0.4 eV per atom on average, and a compound carries its elements' errors in proportion.", "Our list of phases has no other structure of this formula, so none was compared.", "r²SCAN puts the magnetic metals Cr, Fe and Co too low in energy beside many of their compounds, so one that has been made can seem unstable, most of all where that element is among its competing phases. In our tests, the formation energies of CoSb, Co₂P, Zr₂Co, HfCo₂, FeGe, FeSi and Cr₃Si lay about 0.1 to 0.2 eV per atom above measured ones, but those of Pt's alloys with Cr or Fe (CrPt₃, FePt, FePt₃ and Fe₃Pt) lay about as far below.", "r²SCAN can choose the wrong magnetic order, or give one to a crystal that really has none."], "caution": "Some of these results are doubtful; see the notes after them.", "structure": {"cell": {"a": 6.241}, "sites": [["Ti", "4a", 0, 0, 0], ["Co", "4c", 0.25, 0.25, 0.25], ["Ir", "4d", 0.75, 0.75, 0.75], ["Sn", "4b", 0.5, 0.5, 0.5]], "relaxed_in": "r²SCAN", "before_relaxation": {"source": "a calculated one from the Open Quantum Materials Database", "space_group": "F-43m", "cell": {"a": 6.261}, "sites": [["Ti", "4a", 0, 0, 0], ["Co", "4c", 0.25, 0.25, 0.25], ["Ir", "4d", 0.75, 0.75, 0.75], ["Sn", "4b", 0.5, 0.5, 0.5]]}}, "values": {"formation_energy_eV_per_atom": -0.543, "energy_above_hull_meV_per_atom": 1, "cohesive_energy_eV_per_atom": 5.49, "band_gap_eV": 0.27, "gap_is_direct": false, "least_direct_gap_eV": 1.04, "density_g_per_cm3": 11.42, "volume_Å3_per_atom": 15.19, "magnetic_order": "ferromagnetic", "kind_of_order_is_decided_in_this_method": true, "net_moment_μB_per_formula_unit": 2.0, "formation_energy_with_spin_orbit_eV_per_atom": -0.534, "band_gap_with_spin_orbit_eV": 0.32, "dimensions_of_bonding": 3, "is_polar": false, "nearest_neighbours_Å": {"Co–Sn": 2.7, "Ir–Sn": 2.7, "Ti–Co": 2.7}, "neighbours": {"Ti": "4 Co at 2.70 Å, 4 Ir at 2.70 Å and 6 Sn at 3.12 Å", "Co": "4 Sn at 2.70 Å, 4 Ti at 2.70 Å and 6 Ir at 3.12 Å", "Ir": "4 Sn at 2.70 Å, 4 Ti at 2.70 Å and 6 Co at 3.12 Å", "Sn": "4 Ir at 2.70 Å, 4 Co at 2.70 Å and 6 Ti at 3.12 Å"}, "lowest_mixture_of_other_formulas": [{"formula": "TiIrSn", "space_group": "Cm", "share_of_atoms": 0.75, "formation_energy_eV_per_atom": -0.726, "structure_is_by_analogy": true}, {"formula": "Co", "share_of_atoms": 0.25}], "energy_above_that_mixture_meV_per_atom": 1}, "notes_on_the_results": {"notes": ["The formation energy is relative to ω-Ti (lower in r²SCAN than its usual form), ferromagnetic fcc Co (lower in r²SCAN than its usual form), fcc Ir and grey Sn.", "The band gap is indirect, from a point near k = (0.39, 0.39, 0.03) to X. Both edges of the gap belong to the majority spin. The least direct gap within one spin lies at a point near k = (0.62, 0.62, 0). Here k is in the reciprocal axes of the conventional cell.", "Calculated moments can open a gap as narrow as this crystal's in one that is really a metal, as r²SCAN's do in TaSe₂, though a real gap may also be wider."]}, "run_times": {"relaxation_and_ground_state": ["The learned potential PET-OMat, first guess at the structure, which DFT may not use (4 atoms): 8 s on 4 vCPUs (Intel Xeon).", "r²SCAN single point, 11 runs: from 4 s (4 atoms, 6×6×6 k-mesh, light settings) to 36 s (16 atoms, 64 k-points, spin-polarised, light settings) on 4 vCPUs, summing to 2.4 min.", "r²SCAN relaxation (4 atoms, 7×7×7 k-mesh, spin-polarised, 3 steps): 19 s on 4 vCPUs (Intel Xeon).", "r²SCAN single point with band energies, 4 runs (4 atoms, spin-polarised): from 8 s (9×9×9 k-mesh, bands at 22 k-points) to 16 s (9×9×9 k-mesh, bands at 21 k-points) on 4 vCPUs, summing to 49 s.", "r²SCAN+SOC single point with band energies (4 atoms, 6×6×6 k-mesh, bands at 14 k-points): 38 s on 4 vCPUs (Intel Xeon).", "Together these used 17 vCPU-minutes."]}}